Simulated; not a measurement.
{"formula": "InGa2As3", "space_group": "Cc", "property": "point defect", "of": {"defect": "Tm on In's site"}, "method": {"name": "r²SCAN+rVV10 supercell at one k-point, searched from several starting structures in PBEsol, corrected for its size, and set against HSE06's band edges, with the 4f electrons of Tm held in the core, as many as Tm³⁺ has", "program": "VASP 6.6.1, with our DFT code for the band edges and the permittivity, and pydefect 0.10.1 for the correction", "known_error": "This sort of defect wasn't checked systematically, but donors' levels deeper than 0.1 eV were 0.4 eV from measured ones on average, and anion vacancies' 0.6 eV; any level at which the 4f shell of Tm gains or loses an electron is missing, and so is any charge that needs one; formation energies were 0.5 eV off for Schottky and Frenkel pairs, nearly all in halides, and a like calculation of neutral oxygen vacancies was 0.8 eV off."}, "notes": ["Charges from +2 to −2 were calculated, in a supercell of 48 atoms whose images lie 10.8 Å apart. There, at one mean-value k-point, away from Γ, VASP relaxed 14 defect structures with PBEsol, and then, with r²SCAN+rVV10, the best at each charge that the defect held. A relaxation stops, often at its first step in the second functional, once it is predicted to gain under 4 meV more in the first or 8 meV in the second, and that gain is counted. One that runs out of steps may have up to 50 meV left. The size correction (after Kumagai and Oba) uses a static permittivity of 14.3 to 14.4 by axis.", "The 4f electrons of Tm are held in the core, so any band edge, level or trapping that they would bring is left out.", "An electron that might trap itself beside it wasn't sought. Only the nearest neighbours are listed, so longer bonds may be left out."], "caution": "Some of these results are doubtful; see the notes after them.", "values": {"host_band_gap_eV": 1.01, "stable_charges": [0], "transition_levels": [], "formation_energy_with_fermi_level_at_valence_band_top_eV": {"0": 2.06}, "formation_energy_with_fermi_level_in_mid_gap_eV": 2.06, "growth_for_these_energies": {"favours_the_defect": "most", "chemical_potentials_from_elements_at_0_K_eV": {"Tm": -3.62, "In": -0.72}, "in_equilibrium_with": ["the phases into which the crystal would decompose, in its place", "solid InAs from the Materials Project", "solid TmAs from the Materials Project"]}}, "structure": {"cell": {"a": 7.085, "b": 12.295, "c": 7.073, "beta": 109.27}, "sites": [["In", "4a", 0, 0.086, 0], ["Ga", "4a", 0.0003, 0.417, -0.0001], ["Ga", "4a", 0.4992, 0.246, -0.0006], ["As", "4a", 0.364, 0.4071, 0.1102], ["As", "4a", 0.3675, 0.2399, 0.6302], ["As", "4a", 0.3918, 0.0817, 0.1321]], "relaxed_in": "r²SCAN+rVV10", "starting_structure": "a calculated one from the Alexandria database"}, "ground_state": {"method": "r²SCAN+rVV10", "program": "our DFT code", "energy_above_hull_meV_per_atom": 11, "magnetic_order": "none"}, "notes_on_the_results": {"notes": ["Aligned by the mean electrostatic potential, HSE06's valence-band top lies 0.15 eV below r²SCAN+rVV10's, and its conduction-band bottom 0.23 eV above r²SCAN+rVV10's, whose gap is 0.63 eV with the supercell's settings. Unless it is said below, a deep level stays put while those edges move, so its depth changes by that edge's shift.", "The defect is neutral at every Fermi level, with no level in the gap.", "At a charge of 0, it has 4 As at 2.69 to 2.72 Å, where In had 4 As at 2.62 Å.", "These energies put the crystal 11 meV per atom above its competing phases of other formulas, which is within the functional's error, so it is taken as level with them, which narrows the chemical potentials' range or fixes them.", "With the Fermi level at the valence-band top, the formation energy is 4.17 eV at a charge of −1 and 6.53 eV at −2. By these runs those charges are never stable, and in a larger cell the defect may not keep them.", "The remaining notes are on the crystal's structure and ground state.", "At its size, the gap in r²SCAN+rVV10 is typically 20 to 40% too narrow, by our tests, and can be under half the real one."]}, "run_times": {"this_property": ["Our DFT code, r²SCAN single point, 2 runs (12 atoms): 11 s (36 k-points) and 29 s (135 k-points) on 4 vCPUs (AMD EPYC).", "Our DFT code, r²SCAN single point with band energies (12 atoms, 100 k-points, bands at 150 k-points): 32 s on 16 vCPUs (AMD EPYC).", "Our DFT code, r²SCAN single point with band energies, 2 runs (12 atoms): 19 s (4×4×4 k-mesh, bands at 4 k-points) and 25 s (100 k-points, bands at 5 k-points) on 4 vCPUs (AMD EPYC).", "Our DFT code, HSE06 single point with band energies (12 atoms, 4×4×4 k-mesh, bands at 2 k-points): 3.1 min on 16 vCPUs (AMD EPYC).", "Our DFT code, r²SCAN DFPT Γ-point phonons, permittivity and Born charges with their ground state (12 atoms, 135 k-points, further k-points of its own for the field's response): 3.8 min on 16 vCPUs (AMD EPYC).", "pydefect, finite-size charge corrections, 14 runs: 2 to 3 s each on 4 vCPUs (AMD EPYC), summing to 35 s.", "Its runs, timed or not, include those on the perfect crystal, and any on an element, but not those behind its hull of competing phases."]}}